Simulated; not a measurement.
{"formula": "ThNI", "space_group": "P4/nmm", "property": "point defect", "of": {"defect": "interstitial H"}, "method": {"name": "DD-RSH-CAM supercell at one k-point, with the atoms held where r²SCAN+rVV10 left them after a search in PBEsol, and corrected for its size", "program": "VASP 6.6.1, with our DFT code for the band gap and the permittivities, and pydefect 0.10.1 for the correction", "known_error": "Hydrogen's levels were 0.13 eV from measured ones on average in eight semiconductors, though in wide gaps it came out deep where a shallow state is also seen."}, "notes": ["Only a few of its possible places were calculated, so a lower one may have been missed. Only the nearest neighbours are listed, so longer bonds may be left out.", "The remaining notes are on the crystal's structure and ground state.", "The gap in r²SCAN+rVV10 is typically 20 to 30% too narrow, by our tests.", "With spin–orbit coupling a gap in r²SCAN+rVV10 is usually too narrow, so it needn't be nearer the real one than the gap without."], "caution": "Some of these results are doubtful; see the notes after them.", "structure": {"origin_choice": 2, "cell": {"a": 4.108, "c": 9.267}, "sites": [["Th", "2c", 0.25, 0.25, 0.1227], ["N", "2a", 0.75, 0.25, 0], ["I", "2c", 0.25, 0.25, 0.6643]], "relaxed_in": "r²SCAN+rVV10", "starting_structure": "a calculated one from the Materials Project"}, "values": {"host_band_gap_eV": 4.3, "stable_charges": [1, -1], "transition_levels": [{"charges": "+1/-1", "above_valence_band_eV": 2.83, "below_conduction_band_eV": 1.46}]}, "ground_state": {"method": "r²SCAN+rVV10", "program": "our DFT code", "energy_above_hull_meV_per_atom": 0, "magnetic_order": "none"}, "notes_on_the_results": {"notes": ["Charges from +1 to −1 were calculated, in a supercell of 48 atoms whose images lie 11.6 Å apart. There, at one k-point, VASP relaxed nine defect structures with PBEsol, and then, with r²SCAN+rVV10, the best at each charge that the defect held. A relaxation stops, often at its first step in the second functional, once it is predicted to gain under 4 meV more in the first or 8 meV in the second, and that gain is counted. One that runs out of steps may have up to 50 meV left. The size correction (after Kumagai and Oba) uses a static permittivity of 7 to 22 by axis.", "VASP then ran DD-RSH-CAM on four of the defect's structures and on the perfect cell, with the atoms held. Those are the states that were stable in r²SCAN or might become so, and the hybrid hasn't tested any other charge. The valence-band top is the perfect cell's highest level, moved by r²SCAN's step from its k-point to the true top, and the gap of 4.3 eV is DD-RSH-CAM's by our DFT code. These values leave out spin–orbit coupling, which narrows the ground state's gap by 0.24 eV. DD-RSH-CAM's share of exact exchange falls from 100% at short range to 18% at long range, which is the inverse of the crystal's electronic permittivity, and is half way between at 0.4 Å. Where a band edge is made of f levels, DD-RSH-CAM's gap can be far too wide. In our tests of CeO₂ and ThO₂, whose f shells are empty, it is 5.0 and 7.3 eV, where HSE06 gives 3.6 and 6.1.", "As the Fermi level rises through the gap, the defect's charge goes from +1 to −1. (+1/−1) lies 2.83 eV above the valence-band top and 1.46 eV below the conduction-band bottom. It takes more than one electron at once (negative U), and there the charge 0 lies 0.91 eV higher.", "Counting from the valence-band top, the study from r²SCAN+rVV10's energies, in HSE06's gap of 3.7 eV, has (+1/−1) at 2.40 eV. That puts (+1/−1) 1.32 eV below HSE06's conduction-band bottom.", "At a charge of +1, it has 1 N at 1.05 Å. At a charge of −1, it has 1 Th at 2.12 Å.", "Much of the conduction-band bottom lies on Th, whose 5f levels r²SCAN+rVV10 misplaces, so the defect's levels are less sure than usual."]}, "run_times": {"this_property": ["Our DFT code, r²SCAN DFPT permittivity and Born charges with their ground state (6 atoms, 64 k-points, 64-point k-mesh for the field's response in a reduced basis): 66 s on 4 vCPUs (Intel Xeon).", "Our DFT code, RPA@r²SCAN dielectric matrix at one q-point with its ground state (6 atoms, 4 k-points, 652 empty bands, 150 eV screening cutoff): 8 s on 16 vCPUs (Intel Xeon).", "Our DFT code, DD-RSH-CAM single point (6 atoms, 36 k-points): 21 s on 16 vCPUs (Intel Xeon).", "Our DFT code, DD-RSH-CAM's screened stand-in single point with band energies (6 atoms, 36 k-points, bands at 2 k-points): 27 s on 16 vCPUs (Intel Xeon).", "Our DFT code, r²SCAN single point, 2 runs (6 atoms): 3 s (64 k-points) and 8 s (256 k-points) on 4 vCPUs (Intel Xeon).", "Our DFT code, r²SCAN single point with band energies, 3 runs (6 atoms): from 4 s (64 k-points, bands at 10 k-points) to 9 s (64 k-points, bands at 55 k-points) on 4 vCPUs (Intel Xeon), summing to 18 s.", "Our DFT code, HSE06 single point with band energies (6 atoms, 36 k-points, bands at 2 k-points): 18 s on 16 vCPUs (Intel Xeon).", "Our DFT code, r²SCAN DFPT Γ-point phonons, permittivity and Born charges with their ground state (6 atoms, 64 k-points, 64-point k-mesh for the field's response in a reduced basis): 2.0 min on 4 vCPUs (Intel Xeon).", "pydefect, finite-size charge corrections, 15 runs: 2 to 3 s each on 4 vCPUs (AMD EPYC), summing to 37 s.", "Its runs, timed or not, include those on the perfect crystal, and the semilocal search for the defect's structures."]}}